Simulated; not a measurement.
{"formula": "RuAl", "space_group": "Pm-3m", "property": "dilute substitutional solute", "of": {"solute": "Fe"}, "method": {"name": "r²SCAN supercell, relaxed in a fixed cell and corrected for its strain", "program": "dft", "known_error": "In pure non-magnetic metals, plain r²SCAN missed 22 measured heats of solution by 0.13 eV on average and up to 0.5, 32 changes of volume by 0.6 Å³ and up to 3.8, with transition metals' the worst, and 18 bindings with a vacancy by 0.07 eV and up to 0.2, and all three heats at saturation were 0.3 to 0.7 eV too high; no compound was checked."}, "notes": ["One atom of Fe took the place of one of Al or Ru in a supercell of 64 atoms that repeats every 10.3 Å, and the atoms were relaxed in the fixed cell. Each of two unlike sites was calculated.", "No site between the atoms was calculated. Each relaxation kept its starting symmetry, so a lower form with less would have been missed. Zero-point motion and the entropy of vibrations are left out."], "structure": {"cell": {"a": 2.982}, "sites": [["Ru", "1a", 0, 0, 0], ["Al", "1b", 0.5, 0.5, 0.5]], "relaxed_in": "r²SCAN", "starting_structure": "a measured one from the Crystallography Open Database"}, "values": {"replaces": "Al", "heat_of_solution_from_its_element_eV": -0.11, "chemical_potential_of_the_replaced_atom_for_that_heat_from_its_element_eV": -1.42, "heat_of_solution_at_saturation_eV": 0.15, "change_of_volume_Å3_per_solute_atom": -0.9, "solute_moment_μB": 2.9}, "ground_state": {"method": "r²SCAN", "program": "dft", "energy_above_hull_meV_per_atom": 0, "magnetic_order": "none"}, "notes_on_the_results": {"notes": ["Its heat of solution on Al is −0.11 eV, counted from ferromagnetic bcc Fe (space group Im-3m), so dissolving it gives off heat. That is for the growth of the host that favours the solute most, with a chemical potential, counted from the element at 0 K, of −1.42 eV for Al, in equilibrium with elemental Ru. It would be 0.04 eV on Ru, in the growth that favours each. At saturation the heat on Al is 0.15 eV, with chemical potentials, counted from the elements at 0 K, of −0.26 eV for Fe and −1.42 eV for Al, in equilibrium with solid FeRu₄Al₃ (structure by analogy). The higher that is, the less dissolves. r²SCAN puts the magnetic metal Fe too low in energy beside many of its compounds, so a heat that is counted from it may be some tenths of an eV too high, above all where the solute loses its moment.", "Relaxing moves the nearest atoms: 8 Ru by 0.03 Å inwards on average; 6 Al by 0.01 Å outwards on average. By the cell's stress and the host's bulk modulus, each atom of Fe would shrink the crystal by 0.9 Å³, or 7% of a mean atom's volume. The Fe has a moment of 2.94 μB. A real solute's may fluctuate or be screened, which this calculation can't show, and its size and heat depend on it.", "The whole cell has a net moment of 3.5 μB."]}, "run_times": {"this_property": ["Choice of a supercell: 3 s on 16 vCPUs (AMD EPYC).", "r²SCAN single point, 3 runs (2 atoms, 6,912 k-points): 5 to 6 s each on 4 vCPUs (AMD EPYC), summing to 16 s.", "r²SCAN single point, 4 runs (64 atoms, spin-polarised): from 15 s (3×3×3 k-mesh) to 93 s (6×6×6 k-mesh) on 16 vCPUs, summing to 3.4 min.", "r²SCAN relaxation in a fixed cell, 6 runs (64 atoms, 3×3×3 k-mesh): from 15 s (4 steps) to 40 s (spin-polarised, 5 steps) on 16 vCPUs (AMD EPYC), summing to 2.2 min.", "Together these used 92 vCPU-minutes.", "Its runs, timed or not, include those on the perfect crystal, but not any shared ones behind its elements' energies and its competing phases."]}}